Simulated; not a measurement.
{"series": "Capture at the (+2/+1) level of defects on a site of Al in α-Al₂O₃", "what_changes": "the atom that is put in", "about": "These values are gathered from the members' own records, and the series may have further members that aren't given here. A pair of members is compared in the methods that have both. The methods disagree on it if two put it in opposite orders, each by more than any stated margin, and it's otherwise too close to tell if one is within that margin. Signs are counted likewise. A percentage is null where the mean size is within the margin. Agreement between methods doesn't show that they're right.", "quantities": [{"quantity": "the level above the valence band, in eV", "methods_and_checks": ["DFT, in supercells of 120 to 224 sites, with the screened hybrid HSE06, r²SCAN with 1/ε∞ of exact exchange (DD-r²SCAN), the middle-range hybrid HISS and plain r²SCAN. Each has its own band edges and its own curves, along the line between the two charges' minima. A small v is a vacancy. HSE06's levels passed their lab check, missing 55 measured ones, mostly in Si, Ge and GaN, by 0.13 eV on average (10% of the gap), while HISS's and r²SCAN's failed it. HSE06's differences within a host missed by 0.14 eV, nearly their own mean size, its only three in oxides were about 0.4 eV too shallow, and no gate oxide or silicon nitride was checked."], "members": [{"member": "v_Al", "note": "Its own record has further notes. The search for starts, in HSE06 or r²SCAN, met a state well under its own lowest v_Al(+2), at this charge or another, in which the host had rearranged further or another defect had formed. That state wasn't taken as a start.", "HSE06": 0.73, "DD-r²SCAN": 1.78, "HISS": 1.23}, {"member": "Li_Al", "note": "Its own record has further notes. It's outside the gap in r²SCAN.", "HSE06": 0.27, "DD-r²SCAN": 1.3, "HISS": 0.75, "r²SCAN": -0.24}, {"member": "Be_Al", "note": "Its own record has further notes. It's outside the gap in r²SCAN.", "DD-r²SCAN": 1.45}, {"member": "C_Al", "HSE06": 0.62, "HISS": 1.14, "r²SCAN": 0.02}, {"member": "Na_Al", "note": "Its own record has further notes. It's outside the gap in r²SCAN.", "HSE06": 0.4, "DD-r²SCAN": 1.29, "HISS": 1.04, "r²SCAN": -0.88}, {"member": "P_Al", "note": "+1 is never the stable charge.", "HSE06": 5.14, "DD-r²SCAN": 6.1, "HISS": 5.82, "r²SCAN": 4.14}, {"member": "Ca_Al", "note": "Its own record has further notes. It's outside the gap in r²SCAN.", "DD-r²SCAN": 1.27, "r²SCAN": -0.26}, {"member": "V_Al", "HSE06": 1.38, "DD-r²SCAN": 1.86, "HISS": 1.42, "r²SCAN": 1.12}, {"member": "Cr_Al", "HISS": 0.26, "r²SCAN": 0.02}, {"member": "Fe_Al", "HISS": 0.62, "r²SCAN": 0.41}, {"member": "As_Al", "note": "+1 is never the stable charge.", "HSE06": 4.0, "DD-r²SCAN": 5.24, "HISS": 4.85, "r²SCAN": 3.04}, {"member": "Nb_Al", "HSE06": 3.57, "DD-r²SCAN": 4.41, "HISS": 3.97, "r²SCAN": 2.93}, {"member": "Mo_Al", "HSE06": 2.26, "DD-r²SCAN": 2.98, "HISS": 2.59, "r²SCAN": 1.64}, {"member": "Tc_Al", "HSE06": 1.05, "DD-r²SCAN": 1.64, "HISS": 1.28, "r²SCAN": 0.51}, {"member": "Ru_Al", "HSE06": 1.41, "DD-r²SCAN": 2.26, "r²SCAN": 0.99}, {"member": "Rh_Al", "DD-r²SCAN": 1.08, "r²SCAN": 0.01}, {"member": "Ag_Al", "note": "Its own record has further notes.", "DD-r²SCAN": 1.47, "HISS": 1.07}, {"member": "Sb_Al", "note": "+1 is never the stable charge.", "HSE06": 4.36, "DD-r²SCAN": 5.58, "HISS": 5.22, "r²SCAN": 3.5}, {"member": "La_Al", "note": "Its own record has further notes. It's outside the gap in r²SCAN.", "HSE06": 0.38, "DD-r²SCAN": 1.38, "HISS": 0.83}, {"member": "Ta_Al", "HSE06": 4.42, "DD-r²SCAN": 5.31, "HISS": 4.92, "r²SCAN": 3.72}, {"member": "W_Al", "note": "Its own record has further notes. ", "HSE06": 3.16, "DD-r²SCAN": 3.97, "HISS": 3.62, "r²SCAN": 2.48}, {"member": "Re_Al", "HSE06": 1.97, "DD-r²SCAN": 2.69, "HISS": 2.36, "r²SCAN": 1.36}, {"member": "Os_Al", "HSE06": 2.26, "DD-r²SCAN": 3.17, "HISS": 2.68, "r²SCAN": 1.68}, {"member": "Ir_Al", "HSE06": 1.11, "DD-r²SCAN": 1.93, "HISS": 1.47, "r²SCAN": 0.59}, {"member": "Pt_Al", "note": "It's outside the gap in r²SCAN.", "DD-r²SCAN": 0.88, "HISS": 0.38, "r²SCAN": -0.26}, {"member": "Au_Al", "HSE06": 1.84, "DD-r²SCAN": 2.64, "HISS": 2.3, "r²SCAN": 1.19}, {"member": "Hg_Al", "note": "It's outside the gap in r²SCAN.", "HSE06": 0.34}, {"member": "Bi_Al", "HSE06": 2.53, "DD-r²SCAN": 3.58, "HISS": 3.22, "r²SCAN": 1.68}]}, {"quantity": "the mean of the two charges' relaxation energies, in eV", "methods_and_checks": ["DFT, in supercells of 120 to 224 sites, with the screened hybrid HSE06, r²SCAN with 1/ε∞ of exact exchange (DD-r²SCAN), the middle-range hybrid HISS and plain r²SCAN. Each has its own band edges and its own curves, along the line between the two charges' minima. A small v is a vacancy. These missed their lab check: 20 in HSE06, mostly in GaN, were too large by 0.17 eV on average (53% of their mean), as an offset and not a factor, though changes within a host were good to 28%."], "members": [{"member": "v_Al", "note": "Its own record has further notes. r²SCAN's rests on an extended curve.", "HSE06": 1.24, "DD-r²SCAN": 1.61, "HISS": 1.61, "r²SCAN": 0.8}, {"member": "Li_Al", "note": "Its own record has further notes. HSE06's, HISS's and r²SCAN's rest on an extended curve.", "DD-r²SCAN": 1.61, "HISS": 1.63}, {"member": "Be_Al", "note": "Its own record has further notes. HSE06's and r²SCAN's rest on an extended curve.", "DD-r²SCAN": 1.53, "r²SCAN": 0.62}, {"member": "C_Al", "note": "HSE06's and r²SCAN's rest on an extended curve.", "HSE06": 1.36, "DD-r²SCAN": 1.63, "HISS": 1.62, "r²SCAN": 0.91}, {"member": "Na_Al", "note": "Its own record has further notes. HISS's rests on an extended curve.", "HSE06": 3.0, "DD-r²SCAN": 3.34}, {"member": "P_Al", "note": "+1 is never the stable charge. HSE06's, HISS's and r²SCAN's rest on an extended curve.", "HSE06": 2.83, "DD-r²SCAN": 3.15, "HISS": 3.27, "r²SCAN": 2.67}, {"member": "Ca_Al", "note": "Its own record has further notes. HSE06's, HISS's and r²SCAN's rest on an extended curve.", "HSE06": 1.3, "DD-r²SCAN": 1.68, "HISS": 1.7}, {"member": "V_Al", "HSE06": 1.26, "DD-r²SCAN": 1.38, "r²SCAN": 1.11}, {"member": "Cr_Al", "note": "r²SCAN's rests on an extended curve.", "HSE06": 1.16, "DD-r²SCAN": 1.25}, {"member": "Fe_Al", "DD-r²SCAN": 0.86, "r²SCAN": 0.81}, {"member": "As_Al", "note": "+1 is never the stable charge.", "HSE06": 2.02, "DD-r²SCAN": 2.25, "HISS": 2.22, "r²SCAN": 1.93}, {"member": "Nb_Al", "HSE06": 1.23, "DD-r²SCAN": 1.3}, {"member": "Mo_Al", "HSE06": 1.19, "DD-r²SCAN": 1.28, "HISS": 1.28, "r²SCAN": 1.11}, {"member": "Tc_Al", "HSE06": 1.12, "DD-r²SCAN": 1.22, "HISS": 1.23}, {"member": "Ru_Al", "HSE06": 1.0, "DD-r²SCAN": 1.08, "HISS": 1.09}, {"member": "Rh_Al", "note": "r²SCAN's rests on an extended curve.", "HSE06": 0.91, "HISS": 1.04}, {"member": "Ag_Al", "note": "Its own record has further notes."}, {"member": "Sb_Al", "note": "+1 is never the stable charge.", "HSE06": 1.91, "DD-r²SCAN": 2.11, "HISS": 2.11, "r²SCAN": 1.85}, {"member": "La_Al", "note": "Its own record has further notes.", "HSE06": 1.21, "DD-r²SCAN": 1.65, "HISS": 1.63}, {"member": "Ta_Al", "HSE06": 1.22, "DD-r²SCAN": 1.3, "HISS": 1.29, "r²SCAN": 1.19}, {"member": "W_Al", "note": "Its own record has further notes. ", "HSE06": 1.19, "DD-r²SCAN": 1.27, "HISS": 1.27}, {"member": "Re_Al", "HSE06": 1.14, "DD-r²SCAN": 1.22, "HISS": 1.23, "r²SCAN": 1.04}, {"member": "Os_Al", "HSE06": 1.05, "DD-r²SCAN": 1.12, "HISS": 1.12, "r²SCAN": 1.0}, {"member": "Ir_Al", "HSE06": 0.99, "DD-r²SCAN": 1.08, "HISS": 1.08}, {"member": "Pt_Al", "note": "HSE06's and r²SCAN's rest on an extended curve.", "HSE06": 0.93, "HISS": 1.09}, {"member": "Au_Al", "HSE06": 1.38, "DD-r²SCAN": 1.5, "HISS": 1.53, "r²SCAN": 1.2}, {"member": "Hg_Al", "note": "r²SCAN's rests on an extended curve.", "HSE06": 1.0, "DD-r²SCAN": 1.13, "HISS": 1.19, "r²SCAN": 0.73}, {"member": "Bi_Al", "HSE06": 1.46, "DD-r²SCAN": 1.61, "HISS": 1.63}]}, {"quantity": "the classical barrier to capturing an electron, in eV, where the level is in the gap and the curves give one under 2.5", "methods_and_checks": ["DFT, in supercells of 120 to 224 sites, with the screened hybrid HSE06, r²SCAN with 1/ε∞ of exact exchange (DD-r²SCAN), the middle-range hybrid HISS and plain r²SCAN. Each has its own band edges and its own curves, along the line between the two charges' minima. A small v is a vacancy. These missed their lab check: half of 16 in HSE06 were 0.12 to 2.3 eV where the measured activation energy is under 0.09, so a high one doesn't show that the real capture is slow."], "members": [{"member": "v_Al", "note": "Its own record has further notes. HSE06's is over 2.5."}, {"member": "Li_Al", "note": "Its own record has further notes. HSE06's is over 2.5."}, {"member": "Be_Al", "note": "Its own record has further notes. HSE06's is over 2.5. In HSE06 the carrier moves to other atoms on the way to the conduction band, and the curves follow it."}, {"member": "C_Al", "note": "HSE06's is over 2.5."}, {"member": "Na_Al", "note": "Its own record has further notes. HSE06's is 0.5 to 0.9, by where the extension begins. DD-r²SCAN's and HISS's rest on an extended curve."}, {"member": "P_Al", "note": "+1 is never the stable charge. HSE06's, DD-r²SCAN's, HISS's and r²SCAN's rest on an extended curve.", "HSE06": 0.0, "DD-r²SCAN": 0.04, "HISS": 0.01, "r²SCAN": 0.01}, {"member": "Ca_Al", "note": "Its own record has further notes. HSE06's is over 2.5."}, {"member": "V_Al", "note": "HSE06's is over 2.5."}, {"member": "Cr_Al", "note": "HSE06's is over 2.5."}, {"member": "Fe_Al", "note": "HSE06's is over 2.5."}, {"member": "As_Al", "note": "+1 is never the stable charge. HSE06's, DD-r²SCAN's, HISS's and r²SCAN's rest on an extended curve."}, {"member": "Nb_Al", "note": "HSE06's and r²SCAN's rest on an extended curve."}, {"member": "Mo_Al", "note": "HSE06's is over 2.5."}, {"member": "Tc_Al", "note": "HSE06's is over 2.5."}, {"member": "Ru_Al", "note": "HSE06's is over 2.5."}, {"member": "Rh_Al", "note": "HSE06's is over 2.5."}, {"member": "Ag_Al", "note": "Its own record has further notes. HSE06's is over 2.5."}, {"member": "Sb_Al", "note": "+1 is never the stable charge. HSE06's, DD-r²SCAN's, HISS's and r²SCAN's rest on an extended curve."}, {"member": "La_Al", "note": "Its own record has further notes. HSE06's is over 2.5."}, {"member": "Ta_Al", "note": "HSE06's, HISS's and r²SCAN's rest on an extended curve."}, {"member": "W_Al", "note": "Its own record has further notes. HSE06's is over 2.5."}, {"member": "Re_Al", "note": "HSE06's is over 2.5."}, {"member": "Os_Al", "note": "HSE06's is over 2.5."}, {"member": "Ir_Al", "note": "HSE06's is over 2.5."}, {"member": "Pt_Al", "note": "HSE06's is over 2.5."}, {"member": "Au_Al", "note": "HSE06's is over 2.5."}, {"member": "Hg_Al", "note": "HSE06's is over 2.5."}, {"member": "Bi_Al", "note": "HSE06's is over 2.5."}]}, {"quantity": "the classical barrier to capturing a hole, in eV, where the level is in the gap and the curves give one under 2.5", "methods_and_checks": ["DFT, in supercells of 120 to 224 sites, with the screened hybrid HSE06, r²SCAN with 1/ε∞ of exact exchange (DD-r²SCAN), the middle-range hybrid HISS and plain r²SCAN. Each has its own band edges and its own curves, along the line between the two charges' minima. A small v is a vacancy. These missed their lab check: half of 16 in HSE06 were 0.12 to 2.3 eV where the measured activation energy is under 0.09, so a high one doesn't show that the real capture is slow."], "members": [{"member": "v_Al", "note": "Its own record has further notes. DD-r²SCAN's rests on an extended curve.", "HSE06": 0.06, "DD-r²SCAN": 0.01, "HISS": 0.02}, {"member": "Li_Al", "note": "Its own record has further notes. HSE06's rests on an extended curve.", "DD-r²SCAN": 0.01}, {"member": "Be_Al", "note": "Its own record has further notes.", "DD-r²SCAN": 0.0, "HISS": 0.07}, {"member": "C_Al", "note": "HSE06's, DD-r²SCAN's and r²SCAN's rest on an extended curve.", "HSE06": 0.09, "DD-r²SCAN": 0.0, "HISS": 0.03}, {"member": "Na_Al", "note": "Its own record has further notes. HSE06's and HISS's rest on an extended curve."}, {"member": "P_Al", "note": "+1 is never the stable charge."}, {"member": "Ca_Al", "note": "Its own record has further notes. DD-r²SCAN's rests on an extended curve.", "DD-r²SCAN": 0.02}, {"member": "V_Al", "HSE06": 0.01, "DD-r²SCAN": 0.07, "HISS": 0.0, "r²SCAN": 0.0}, {"member": "Cr_Al", "DD-r²SCAN": 0.09}, {"member": "Fe_Al", "HSE06": 0.02, "DD-r²SCAN": 0.08, "HISS": 0.02, "r²SCAN": 0.05}, {"member": "As_Al", "note": "+1 is never the stable charge."}, {"member": "Nb_Al"}, {"member": "Mo_Al", "note": "HSE06's, DD-r²SCAN's, HISS's and r²SCAN's rest on an extended curve.", "r²SCAN": 0.08}, {"member": "Tc_Al", "HSE06": 0.0, "DD-r²SCAN": 0.07, "HISS": 0.0, "r²SCAN": 0.05}, {"member": "Ru_Al", "HSE06": 0.05, "HISS": 0.09, "r²SCAN": 0.0}, {"member": "Rh_Al", "note": "DD-r²SCAN's rests on an extended curve.", "HSE06": 0.08, "DD-r²SCAN": 0.0, "HISS": 0.06}, {"member": "Ag_Al", "note": "Its own record has further notes.", "HSE06": 0.01, "DD-r²SCAN": 0.04, "HISS": 0.0, "r²SCAN": 0.07}, {"member": "Sb_Al", "note": "+1 is never the stable charge."}, {"member": "La_Al", "note": "Its own record has further notes. DD-r²SCAN's and HISS's rest on an extended curve. In HSE06 the carrier moves to other atoms on the way to the valence band, and the curves follow it.", "DD-r²SCAN": 0.0, "HISS": 0.09}, {"member": "Ta_Al"}, {"member": "W_Al", "note": "Its own record has further notes. HSE06's, DD-r²SCAN's, HISS's and r²SCAN's rest on an extended curve."}, {"member": "Re_Al", "r²SCAN": 0.03}, {"member": "Os_Al"}, {"member": "Ir_Al", "note": "HSE06's, DD-r²SCAN's and HISS's rest on an extended curve.", "HSE06": 0.01, "HISS": 0.04, "r²SCAN": 0.02}, {"member": "Pt_Al", "DD-r²SCAN": 0.01}, {"member": "Au_Al", "HSE06": 0.07, "r²SCAN": 0.0}, {"member": "Hg_Al", "note": "HISS's rests on an extended curve.", "DD-r²SCAN": 0.0, "HISS": 0.05}, {"member": "Bi_Al", "r²SCAN": 0.06}]}]}